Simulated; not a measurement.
{"formula": "MnNi2AuN", "space_group": "P4/mmm", "property": "plasma frequency and Fermi velocity", "method": {"name": "r²SCAN", "program": "The DFT code and BoltzTraP2 26.3.1", "known_error": "In our tests on 28 metals, its plasma frequencies missed the measured ones by 13% in the median and were mostly too high, most of all in the magnets Fe and FeSn, at 1.7 and 2.6 times the measured."}, "notes": ["BoltzTraP2 interpolated the bands from 760 irreducible k-points. The sums over the Fermi surface are at 300 K, without spin–orbit coupling, averaged over magnetic domains. The plasma frequency is Drude's, unscreened. All electrons are taken to have one mean free path λ, which isn't calculated. Correlations that make electrons heavier are left out.", "These are the figures of the magnetic order that is given, and can change much with that order.", "The remaining notes are on the crystal's structure and ground state.", "r²SCAN can give a metal moments that are too large, or that the real one lacks, and can choose the wrong order."], "structure": {"cell": {"a": 3.844, "c": 3.924}, "sites": [["Mn", "1a", 0, 0, 0], ["Ni", "2e", 0, 0.5, 0.5], ["Au", "1c", 0.5, 0.5, 0], ["N", "1b", 0, 0, 0.5]], "relaxed_in": "r²SCAN", "starting_structure": "a calculated one from the Open Quantum Materials Database"}, "values": {"plasma_frequency_eV": 2.9, "rms_fermi_velocity_1e5_m_per_s": 3.02, "resistivity_times_mean_free_path_1e-16_ohm_m2": 19.0, "lowest_plasma_frequency_eV": 1.89, "highest_plasma_frequency_eV": 3.3, "resistivity_times_mean_free_path_along_best_axis_1e-16_ohm_m2": 15.4, "resistivity_times_mean_free_path_along_worst_axis_1e-16_ohm_m2": 35.2}, "ground_state": {"method": "r²SCAN", "program": "dft", "energy_above_hull_meV_per_atom": 0, "magnetic_order": "antiferromagnetic"}, "notes_on_the_results": {"notes": ["The plasma frequency is 3.30 eV in the ab plane and 1.89 along c, with a root mean square of 2.90. On their own k-mesh, these sums have 0.41 states per eV and atom at the Fermi level.", "The resistivity times λ is 15.4 × 10⁻¹⁶ Ω m² in the ab plane and 35.2 along c, with a harmonic mean of 19.0."]}, "run_times": {"this_property": ["r²SCAN single point with band energies, 6 runs (10 atoms, 800 k-points, spin-polarised): from 16 s (bands at 300 k-points) to 36 s (bands at 320 k-points) on 16 vCPUs (AMD EPYC), summing to 2.6 min.", "BoltzTraP2, band interpolation and Boltzmann transport, 3 runs (10 atoms, 12 bands): from 4 s (117 irreducible k-points) to 6 s (760 irreducible k-points) on 4 vCPUs (Intel Xeon), summing to 15 s.", "Together these used 43 vCPU-minutes."]}}